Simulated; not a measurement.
{"formula": "FeRu", "space_group": "P4/mmm", "property": "Bader charges", "method": {"name": "r²SCAN, with Bader's analysis of the density", "program": "our DFT code", "known_error": "In our tests on over 100 crystals, our DFT code's and VASP's mean charges of an element differed by 0.01 e in the median, and by about 0.3 e at most, in perchlorates, where our DFT code's match a calculation with all the electrons."}, "notes": ["A Bader charge is not an oxidation state: in a salt it's usually smaller, and in an alloy it also counts how the atoms share the space.", "Our own script averages the atoms' charges, and gives any maximum of the density on a bond between two like atoms of a non-metal or metalloid to those atoms.", "Electrons between the atoms, as in an electride, count as an atom's unless the density has a maximum there.", "The remaining notes are on the crystal's structure and ground state.", "r²SCAN puts the magnetic metals Cr, Fe and Co too low in energy beside many of their compounds, so one that has been made can seem unstable, most of all where that element is among its competing phases.", "r²SCAN can give a metal moments that are too large, or that the real one lacks, and can choose the wrong order."], "caution": "The crystal's structure or ground state is in some doubt; see the notes after the results.", "structure": {"cell": {"a": 2.99, "c": 2.918}, "sites": [["Fe", "1a", 0, 0, 0], ["Ru", "1d", 0.5, 0.5, 0.5]], "relaxed_in": "r²SCAN", "starting_structure": "a calculated one from the Open Quantum Materials Database"}, "values": {"mean_charges_e": {"Fe": 0.54, "Ru": -0.54}, "mean_basin_volumes_Å3": {"Fe": 10.1, "Ru": 16.0}}, "ground_state": {"method": "r²SCAN", "program": "our DFT code", "energy_above_hull_meV_per_atom": 48, "magnetic_order": "antiferromagnetic"}, "notes_on_the_results": {"notes": ["The remaining notes are on the crystal's structure and ground state.", "The crystal's relaxation moved far from the starting structure.", "The crystal's structure is within 0.1 Å of space group Pm-3m.", "The crystal's relaxation began in space group Pmma with 4 atoms in the primitive cell, and ended within 0.03 Å of the higher symmetry of space group P4/mmm.", "A non-collinear magnetic order, of which none was calculated, is likely to be lower.", "The ground state leaves out spin–orbit coupling, which is strong on Ru, and can change or remove the moments, and with them the order and any gap."]}, "run_times": {"this_property": ["Our DFT code, r²SCAN single point with Bader charges (16 atoms, 432 k-points, spin-polarised): 40 s on 16 vCPUs (AMD EPYC)."]}}